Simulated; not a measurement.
{"defect": "a vacancy of O", "place": "7.8 Å from the electrode's outer plane at interface 1, in the amorphous ZrO₂", "stack": "amorphous ZrO₂ between TiN(001) electrodes with 5.2 more O per nm²", "series": ["A vacancy of O, in a stack of amorphous ZrO₂ between TiN(001) electrodes with 5.2 more O per nm², by its depth"], "model": "The clean cell has 298 atoms and an area of 116 Å², with sides of 10.8 and 10.8 Å. It repeats the electrode and the oxide with no vacuum, so it's a shorted capacitor with two interfaces, whose outer planes of metal are 19.7 Å apart. The electrode is 5 atomic planes of rock-salt TiN(001). It has r²SCAN's lattice. The oxide has 6 O atoms beyond its formula for each interface. So thin a glass lies partly in layers along the electrodes. The learned potential PET-MAD melted the oxide and cooled it over 19 ps to its bulk's density, with springs that kept the electrode whole and the layers from mixing. r²SCAN took the lowest of 3 such stacks, tried 28 local disturbances on it (none of the last round lowered it by over 0.06 eV), and relaxed its atoms and period. It is one model, and a real interface has many structures. A barrier comes from a straight line through the oxide's inner potentials, extended towards the metal, though in a glass they can bend. ", "method": "Plane-wave PAW DFT, with waves that fade out about a cutoff of 510 eV and end at 561, a shifted 2×2×1 k-mesh and 0.2 eV of Gaussian smearing, extrapolated to none. The meta-GGA r²SCAN and the screened hybrid HSE06 each relaxed all the atoms, and the meta-GGA LAK is a single point on r²SCAN's structures. Each functional's last run had a search for lower electronic states, and a free spin unless a note says otherwise. A hybrid gives the oxide the widest gap of these, and is the least suited to the metal. The learned potential PET-MAD relaxed 8 starts at this site. r²SCAN relaxed 1 of the resulting forms and the unrelaxed site, and then the lowest with its ions moved as for a higher and a lower charge. HSE06 began from r²SCAN's lowest, from any near rival of another charge, from the unrelaxed site, and with those moves if a level lay near the Fermi level. Before r²SCAN's lowest form was chosen, another learned potential relaxed 64 distortions of the best so far, which gave no new form to try. The lattice is the clean stack's. Every formation energy includes r²SCAN's step to a 4×4×1 mesh, which is +0.13 eV. The oxide's band edges are its bulk's in the same functional, lined up by the potential at its inner atoms. A glass's lie in the tails of its bands. The cell is neutral, so any charge on the defect comes from the electrodes, whose Fermi level sets it. Every value is for this cell's 8.6 × 10¹³ defects per cm², with no correction to a lone defect. Inside the oxide that density favours smaller charges, lowers a positive defect's levels and raises a negative one's. No value has vibrations or temperature.", "known_errors": "Against 10 measured barriers for electrons, in stacks with stoichiometric interfaces, HSE06 was 1.34 eV off on average (42% of their size), mostly too low. That failed our check, as it did no better between like cases than predicting no change. Against 8 measured barriers for electrons, in stacks with oxidised interfaces, HSE06 was 0.80 eV off on average (25% of their size), mostly too low. That failed our check, as it did no better between like cases than predicting no change. A defect's shift of the barrier had the measured sign in 9 of 9 cases in HSE06, as a median over sites, though 7 of those medians were under 0.1 eV. No formation energy or size of a shift was checked. Where this model's barriers differ from a real gate's, a defect inside the oxide can take another charge there, and its energy differs by about its charge times that. In r²SCAN, doubling the cell's area (at one k-point) lowered the formation energies of charged defects inside the oxide by 0.07 to 0.21 eV in HfO₂ (four cases, averaging 3.5% of their mean size) and by 0.4 to 0.5 eV in SiO₂ (three, 23%). It moved two in amorphous Al₂O₃ by −0.1 and +0.7 eV, the second of which had rebuilt the small cell's glass, and two at an interface by up to 0.06 eV. A harder search, from other random starts, agreed within 0.02 eV in 22 of 23 sampled cases, and lowered one O vacancy in a glass by 1.4 eV (23%). Both used only PET-MAD. Further starts from another learned potential lowered 5 of 50 cases by over 0.1 eV, by a median of 0.4 eV (19%) and up to 4.8, and the method says whether this case had those. No search annealed, so a lower form can still be missed, above all in a glass.", "notes": ["In every relaxation with HSE06 and r²SCAN the vacancy hopped or its surroundings rebonded, so those values are of what it became. The place, bonds and peaks given are the first site's, and it may now lie several Å from there.", "In r²SCAN O268 has left its site, 6.4 Å from the electrode's outer plane at interface 1, in the amorphous ZrO₂, for a place 2.3 Å away and 7.7 Å from the electrode's outer plane at interface 1, in the amorphous ZrO₂. So the values are of the defect together with that rearrangement.", "In HSE06 the bonding also changed over 5 Å from the defect (O209–Zr231 and O234–Zr275), which is particular to this model, and the bands' shifts include that dipole.", "By a continuum model that is good to about a factor of two, with a charge of +2 its periodic copies raise the formation energy by roughly 0.2 eV, against a lone defect's between the same electrodes."], "conventions": "A formation energy exchanges atoms with O₂ molecules. Edges and peaks count from the Fermi level, and the near atoms' places from the defect, with z rising through the oxide from interface 1 to 2. The barrier runs from the Fermi level to the oxide's conduction edge, and HSE06's is for its own relaxed stack. The bands' shift fades towards a far electrode because the two are shorted. A peak is one in the density of Kohn–Sham states on the oxide's atoms near the defect, between −5 and +2.8 eV, and isn't a charge transition level. An orbital of both spins that lay wholly on those atoms would count as two states. The defect's charge state counts from the clean site, and is inferred from the count of electrons, the spin and the electrode's gain of Bader electrons, where those agree. Other charge states are given if they were found within 0.7 eV in r²SCAN, or 0.35 in HSE06. The electrode's gain is a tenth to four fifths of the charge, since the oxide's polarisation offsets part of it, and its outer layer can take part. The energy of moving this site's O atom elsewhere is the vacancy's formation energy plus that of the O in its new place, in a separate cell with r²SCAN's structure, so the two don't interact. A negative scavenging energy means that the electrode's interior would take it. An O that is added at the interface often takes another's site and pushes that one along it or into the oxide, so its energy depends on this model's structure.", "the_site_in_the_clean_stack_in_r²SCAN": [{"atom": "O244", "bonds_angstrom": ["Zr 2.04", "Zr 2.07", "Zr 2.10"], "bader_charge": -1.33}], "formation_energy_eV": {"HSE06": 2.49, "LAK": 2.76, "r²SCAN": 2.74}, "inferred_charge_state": {"HSE06": "+2", "LAK": "+2", "r²SCAN": "+2"}, "scavenging_energies_eV": {"on an inner site of the electrode's N, which is pushed towards the interface or into it": {"HSE06": 2.32, "LAK": 2.8, "r²SCAN": 2.55}, "in a vacancy of N that the electrode already has": {"HSE06": -1.85, "LAK": -1.86, "r²SCAN": -2.0}}, "moving_its_O_to_the_nearer_interface_eV": {"HSE06": 1.37, "LAK": 1.78, "r²SCAN": 1.6}, "electron_barrier_of_the_clean_interface_eV": {"HSE06": 2.0, "LAK": 1.77, "r²SCAN": 1.78}, "agreement_of_the_functionals": {"formation_energy": "the same sign in all, with a spread of 0.27 eV, or 10% of its mean size"}, "relaxed_structure": {"HSE06": {"bonds_angstrom": {"Zr247": {"O268": 2.07, "O255": 2.09, "O158": 2.09, "O161": 2.13, "O280": 2.2, "O194": 2.25, "O215": 2.28}, "Zr140": {"O222": 2.05, "O268": 2.05, "O215": 2.11, "O213": 2.12, "O237": 2.15, "O160": 2.18}, "Zr218": {"O178": 1.97, "O138": 2.02, "O151": 2.12, "O277": 2.13, "O268": 2.15}}, "distances_across_the_vacancy_angstrom": {"Zr247–Zr140": {"now": 3.19, "clean": 3.21}, "Zr247–Zr218": {"now": 3.64, "clean": 3.69}, "Zr140–Zr218": {"now": 3.93, "clean": 3.78}}, "new_bonds_between_host_atoms_angstrom": {"Zr140–O268": 2.05, "Zr162–O198": 2.02, "O209–Zr231": 2.43, "Zr247–O268": 2.07}, "broken_bonds_angstrom": {"Zr162–O268": 3.6, "O169–Zr220": 3.21, "Zr175–O198": 3.79, "Zr195–O268": 4.22, "O234–Zr275": 3.32}, "largest_move_of_a_host_atom_angstrom": {"within 5 Å": 2.46, "beyond": 0.54}, "near_atoms_angstrom": {"O268": [-0.15, 0.14, -0.14], "Zr247": [1.82, 0.69, 0.17], "Zr140": [-1.09, 1.11, 1.4], "Zr218": [-0.61, -1.3, -1.67], "O280": [1.63, 0.61, -2.03], "O160": [0.1, -0.19, 2.68], "O215": [0.8, 1.98, 1.75], "O178": [-2.39, -1.26, -0.83], "O138": [0.1, -2.83, -0.57], "O194": [2.52, -1.35, -0.48], "O255": [1.55, 2.66, -0.44], "O237": [-1.92, 2.54, 0.02], "O222": [-2.56, -0.08, 2.18], "O158": [3.04, 0.51, 1.85], "O198": [-2.16, 0.97, -2.72], "O151": [-0.29, -0.47, -3.6], "Zr162": [-1.68, 2.8, -2.02], "O161": [3.76, 1.02, -0.65], "O213": [-2.06, 2.54, 2.63], "O277": [-0.89, -2.92, -3.02]}}, "r²SCAN": {"bonds_angstrom": {"Zr247": {"O268": 2.07, "O158": 2.11, "O255": 2.14, "O280": 2.15, "O161": 2.16, "O194": 2.2, "O215": 2.27}, "Zr140": {"O268": 2.04, "O222": 2.05, "O213": 2.1, "O215": 2.12, "O237": 2.16, "O160": 2.2}, "Zr218": {"O138": 2.01, "O151": 2.09, "O178": 2.09, "O268": 2.12, "O277": 2.13, "O198": 2.66}}, "distances_across_the_vacancy_angstrom": {"Zr247–Zr140": {"now": 3.15, "clean": 3.2}, "Zr140–Zr218": {"now": 3.9, "clean": 3.7}, "Zr247–Zr218": {"now": 3.62, "clean": 3.73}}, "new_bonds_between_host_atoms_angstrom": {"Zr133–O161": 2.6, "Zr140–O268": 2.04, "O182–Zr220": 2.38, "O198–Zr218": 2.66, "Zr247–O268": 2.07}, "broken_bonds_angstrom": {"Zr162–O268": 3.47, "O169–Zr220": 3.19, "Zr175–O198": 3.95, "Zr195–O268": 4.18}, "largest_move_of_a_host_atom_angstrom": {"within 5 Å": 2.28, "beyond": 0.66}}}, "electrons": {"HSE06": {"oxide_edges_nearest_the_defect_in_the_clean_stack_eV": {"valence": -3.11, "conduction": 1.95}, "those_edges_as_the_layer_of_defects_shifts_them_eV": {"valence": -3.45, "conduction": 1.61}, "peaks_that_it_adds_in_that_gap": "none found", "bader_electrons_gained_by_the_electrode": 0.67, "bader_charges": {"Zr247": 2.68, "Zr140": 2.7, "Zr218": 2.72}, "their_changes_from_the_clean_stack": {"Zr247": -0.01, "Zr140": -0.01, "Zr218": -0.01}, "spin_on_the_near_atoms_muB": 0.0, "shift_of_the_oxide's_bands_eV_by_distance_from_that_interface": {"4 Å": -0.31, "7 Å": -0.32, "11 Å": -0.31, "13 Å": -0.25, "16 Å": -0.2}}, "LAK": {"oxide_edges_nearest_the_defect_in_the_clean_stack_eV": {"valence": -2.38, "conduction": 1.71}, "those_edges_as_the_layer_of_defects_shifts_them_eV": {"valence": -2.75, "conduction": 1.35}, "peaks_that_it_adds_in_that_gap": "none found", "bader_electrons_gained_by_the_electrode": 0.66, "bader_charges": {"Zr247": 2.67, "Zr140": 2.69, "Zr218": 2.71}, "their_changes_from_the_clean_stack": {"Zr247": -0.01, "Zr140": -0.01, "Zr218": 0.0}, "spin_on_the_near_atoms_muB": 0.0, "shift_of_the_oxide's_bands_eV_by_distance_from_that_interface": {"4 Å": -0.31, "7 Å": -0.36, "11 Å": -0.36, "13 Å": -0.31, "16 Å": -0.21}}, "r²SCAN": {"oxide_edges_nearest_the_defect_in_the_clean_stack_eV": {"valence": -2.27, "conduction": 1.72}, "those_edges_as_the_layer_of_defects_shifts_them_eV": {"valence": -2.64, "conduction": 1.36}, "peaks_that_it_adds_in_that_gap": "none found", "bader_electrons_gained_by_the_electrode": 0.65, "bader_charges": {"Zr247": 2.63, "Zr140": 2.65, "Zr218": 2.68}, "their_changes_from_the_clean_stack": {"Zr247": -0.01, "Zr140": -0.01, "Zr218": 0.0}, "spin_on_the_near_atoms_muB": 0.0, "shift_of_the_oxide's_bands_eV_by_distance_from_that_interface": {"4 Å": -0.3, "7 Å": -0.35, "11 Å": -0.36, "13 Å": -0.31, "16 Å": -0.21}}}, "run_times": ["search of the defect's forms with the learned potential PET-MAD, 5 runs (297 to 299 atoms): 159 to 837 s each on 16 vCPUs (AMD EPYC, Intel Xeon).", "relaxation with r²SCAN, 20 runs (297 to 299 atoms): 122 to 989 s each on 16 vCPUs (AMD EPYC, Intel Xeon).", "single point with r²SCAN, 12 runs (297 to 299 atoms): 236 to 1,360 s each on 32 vCPUs (AMD EPYC, Intel Xeon).", "relaxation with r²SCAN, 3 runs (297 atoms): 476 to 2,588 s each on 32 vCPUs (AMD EPYC, Intel Xeon).", "relaxations with a learned potential, and not DFT, 5 runs (297 to 299 atoms): 11 to 15 s each on one shared H100.", "single point with HSE06, 7 runs (297 to 299 atoms): 161 to 221 s each on one H200.", "relaxation with HSE06, 4 runs (297 to 298 atoms): 37 to 196 s each on one H200.", "single point with LAK, 6 runs (297 to 299 atoms): 542 to 1,153 s each on 32 vCPUs (AMD EPYC).", "survey of an interstitial's places with the learned potential PET-MAD, 2 runs (299 atoms): 189 to 233 s each on 16 vCPUs (AMD EPYC).", "single point with PBEsol, 5 runs (297 to 299 atoms): 417 to 1,235 s each on 32 vCPUs (AMD EPYC, Intel Xeon)."]}